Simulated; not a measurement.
{"molecule": "Pd(OH)2", "what": "The cross section and rate for the ionisation of dihydroxopalladium by electrons, with its polarisability, in the gas", "formula": "H2O2Pd", "ligands": {"OH": "hydroxo"}, "about": "Each species is calculated as one molecule in vacuum, in its lowest form found. Molecules are chosen to fill series, and some have never been made.", "series": ["The ions of M(OH)2, in the gas", "The ions of Pd(OH)X, in the gas", "The ions of PdX2, in the gas", "The ions of PdCp₂₋ₙ(OH)ₙ, in the gas", "The ions of Pd(allyl)₂₋ₙ(OH)ₙ, in the gas", "The ions of Pd(OH)₂₋ₙ(acac)ₙ, in the gas", "The ions of Pd(OH)₂₋ₙ(hfac)ₙ, in the gas"], "method": {"structure": "The lowest form found of the neutral, a triplet, from starts that the learned potential OrbMol-v2 proposed. It was relaxed in ωB97X-D3(BJ), in PySCF.", "cross_section": "The binary-encounter-Bethe (BEB) model of Kim and Rudd (Phys. Rev. A 50, 3954), a formula with no fitted constant, on the binding and kinetic energies of Hartree–Fock orbitals from PySCF 2.15.1. Those are in def2-TZVP. The level with the largest share (68%) of the orbital that ωB97X-D3(BJ)'s ion lacks is moved to ωB97M-V's vertical ionisation energy, as is any that lies above that, and the others keep Hartree–Fock's energies, which are often too deep. The rates depend strongly on those levels, so they're rougher than the peak. It's the total over all the ions that a collision gives, but leaves out excitation followed by autoionisation. Orbitals of like energies are listed together. Atoms beyond Ne have that basis uncontracted, and SBKJC core potentials, after Huo and Kim (Chem. Phys. Lett. 319, 576). Ionisation from those cores is left out.", "on_G₀W₀'s_levels": "The same sum, on ωB97X-D3(BJ)'s orbitals in that basis, with their binding energies from PySCF's G₀W₀ (density-fitted, by analytic continuation), and with no level moved. Each estimates a band of the photoelectron spectrum, without spin–orbit coupling, though beyond about 20 eV a real band often breaks up into satellites. Levels that DFT puts deeper than 40 eV only keep DFT's energies, and are marked so. A level's make-up is Löwdin's, in the free atoms' orbitals. Each spin has levels of its own, which only roughly stand for the ion's multiplets.", "dipole_and_polarisability": "ωB97M-V without its VV10 term, in PySCF, with all electrons in x2c-TZVPPall and diffuse functions. The polarisability is the electronic part alone, from the dipole in small static fields."}, "checks_against_measurements": ["On 1 measured peak cross section of a transition metal's compound, BEB on Hartree–Fock's levels is off by 0.30 Å² (2.0%), but that is too few to judge. BEB on G₀W₀'s levels is off by 9.7%.", "The rates, and the cross sections away from the peak, aren't checked.", "On 23 measured first photoelectron bands of transition metals' compounds (mostly closed shells), G₀W₀ is off by a mean of 0.25 eV (2.6%) and at most 0.7 eV, which passes the limit of 5% that was set beforehand. Their deeper levels aren't checked.", "On 16 measured polarisabilities (of hydrides, halides, three metallocenes and OsO4), ωB97M-V is off by a mean of 0.31 Å³ (3.6%), which passes the limit of 6% that was set beforehand, as do its trends. It had no case like this one, so this counts as unchecked."], "doubts": ["Some of these results are doubtful; see the notes after them."], "vertical_ionisation_energy_eV": {"ωB97M-V": 9.94, "PBE0-D3(BJ)": 9.86, "r²SCAN-D4": 9.78, "B2GP-PLYP-D3(BJ)": 10.24, "CCSD(T)": 10.06}, "Hartree–Fock_orbitals_[binding_eV,kinetic_eV,electrons]": [[11.6, 53.8, 1], [11.8, 62.0, 1], [12.3, 72.7, 1, "moved to the ionisation energy"], [12.6, 60.6, 1], [12.7, 54.2, 1], [12.9, 75.7, 1], [13.1, 61.1, 1], [13.5, 59.2, 1], [14.1, 80.2, 2], [14.5, 86.0, 1], [15.8, 72.5, 1], [16.1, 87.0, 2], [16.9, 53.7, 2], [17.7, 76.8, 1], [18.5, 82.1, 1], [18.7, 56.7, 1], [19.8, 64.0, 1], [34.3, 72.7, 2], [35.0, 73.9, 2], [69.7, 70.8, 2], [71.0, 71.4, 1], [73.6, 70.7, 2], [75.6, 71.6, 1], [110.0, 45.0, 1], [113.5, 45.0, 1], [558.5, 794.5, 4]], "BEB_cross_section_Å²": {"10 eV": 0.00202, "12 eV": 0.0985, "15 eV": 0.688, "20 eV": 2.21, "30 eV": 4.74, "50 eV": 7.13, "70 eV": 7.95, "100 eV": 8.18, "200 eV": 7.12, "500 eV": 4.53, "1000 eV": 2.84}, "its_peak": {"eV": 95, "Å²": 8.18}, "BEB_rate_coefficient_for_Maxwellian_electrons_m³_per_s": {"kT = 2 eV": {"value": 1e-16, "with_the_methods'_highest_and_lowest_ionisation_energies": [9.5e-17, 1.1e-16]}, "kT = 3 eV": {"value": 1e-15, "with_the_methods'_highest_and_lowest_ionisation_energies": [9.8e-16, 1e-15]}, "kT = 5 eV": {"value": 7.8e-15, "with_the_methods'_highest_and_lowest_ionisation_energies": [7.7e-15, 7.9e-15]}, "kT = 10 eV": {"value": 4.7e-14, "with_the_methods'_highest_and_lowest_ionisation_energies": [4.6e-14, 4.7e-14]}}, "on_G₀W₀'s_levels": {"G₀W₀_levels_[binding_eV,kinetic_eV,electrons,make-up]": [[10.0, 62.0, 1, "43% O 2p, 37% Pd 4d"], [10.2, 82.0, 1, "69% O 2p, 30% Pd 4d"], [10.4, 55.9, 1, "97% O 2p"], [10.6, 84.8, 1, "66% Pd 4d, 24% O 2p"], [11.2, 62.3, 1, "98% O 2p"], [11.2, 84.0, 3, "88% Pd 4d"], [12.0, 61.6, 3, "85% O 2p"], [12.2, 84.3, 2, "100% Pd 4d"], [13.3, 64.4, 1, "56% O 2p, 40% Pd 4d"], [14.2, 70.4, 2, "60% Pd 4d, 37% O 2p"], [15.7, 56.7, 2, "76% O 2p"], [17.0, 55.7, 1, "62% O 2p, 21% Pd 4d"], [17.3, 58.7, 1, "58% O 2p, 28% Pd 4d"], [29.6, 73.9, 2, "76% O 2s"], [30.2, 75.1, 2, "76% O 2s"], [61.6, 71.0, 4, "100% Pd 4p", "DFT's"], [63.2, 71.2, 2, "100% Pd 4p", "DFT's"], [97.5, 45.5, 2, "99% Pd 4s", "DFT's"], [522.8, 793.9, 4, "100% O 1s", "DFT's"]], "BEB_cross_section_Å²": {"10 eV": 0.000119, "12 eV": 0.354, "15 eV": 1.59, "20 eV": 3.76, "30 eV": 6.71, "50 eV": 9.37, "70 eV": 10.2, "100 eV": 10.3, "200 eV": 8.77, "500 eV": 5.49, "1000 eV": 3.41}, "its_peak": {"eV": 88, "Å²": 10.3}, "BEB_rate_coefficient_for_Maxwellian_electrons_m³_per_s": {"kT = 2 eV": 2.4e-16, "kT = 3 eV": 2e-15, "kT = 5 eV": 1.3e-14, "kT = 10 eV": 6.9e-14}, "agreement": "Its first level, at 10.00 eV, is 1% above ωB97M-V's vertical ionisation energy. Its peak is 26% above that on Hartree–Fock's levels, and its rate at kT = 3 eV is 101% above theirs."}, "in_ωB97M-V": {"dipole_moment_D": 0.0, "mean_polarisability_Å³": 7.48}, "atoms_in_ωB97X-D3(BJ)_Å": "Pd 0.000 0.000 0.000; O 1.809 0.341 0.423; H 2.457 -0.356 0.285; O -1.809 -0.341 -0.426; H -2.457 0.356 -0.289", "notes_on_the_results": {"doubts": ["In ωB97M-V, Pd(OH)2⁺ at the neutral's structure is a mixture of spins (⟨S²⟩ is 1.51, against 0.75 for a pure doublet), and no energy is corrected for that."]}, "run_times": ["ωB97X-D3(BJ) relaxations of a neutral species, with its vibrations, and its single points in four functionals and with spin–orbit coupling, and its ions at that structure, its Hartree–Fock orbitals and its dipole in small fields, in PySCF (5 atoms): 871 s on 4 vCPUs (AMD EPYC).", "ωB97X-D3(BJ) single points of a neutral and its cation, with the neutral's Hartree–Fock orbitals and G0W0 levels, in PySCF (5 atoms): 38 s on 4 vCPUs (AMD EPYC)."]}